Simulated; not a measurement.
{"formula": "Y6AgSe4", "space_group": "Cmcm", "property": "relaxed structure and formation energy", "method": {"name": "r²SCAN+rVV10", "program": "dft"}, "notes": ["A learned potential took the relaxation's first steps, and DFT finished it. No distortion of lower symmetry was looked for, except any that an order of spins or orbitals brings, so the crystal may be unstable against one.", "The hull is built from a list of measured and predicted phases of these elements, in the same method. Most of those were relaxed by a learned potential and then loosely by DFT, which in a few left the potential's cell as it was.", "In our tests the cohesive energies of 22 transition metals missed by 0.4 eV per atom on average, and a compound carries its elements' errors in proportion.", "The states at the Fermi level are averaged over about 0.1 eV.", "A label such as Y1 counts that element's sites, in the structure's order.", "The formation energy is relative to fcc Ag, hcp Y (ferromagnetic in r²SCAN+rVV10, unlike the real metal; the moments lower that metal by about 40 meV per Y atom) and trigonal Se.", "Our list of phases has no other structure of this formula, so none was compared."], "structure": {"cell": {"a": 4.023, "b": 13.213, "c": 20.779}, "sites": [["Ag", "4c", 0, 0.1646, 0.25], ["Y", "4a", 0, 0, 0], ["Y", "4c", 0, 0.8337, 0.25], ["Y", "8f", 0, 0.2721, 0.0925], ["Y", "8f", 0, 0.4459, 0.6656], ["Se", "8f", 0, 0.085, 0.6236], ["Se", "8f", 0, 0.3586, 0.5379]], "relaxed_in": "r²SCAN+rVV10", "before_relaxation": {"source": "a guess, made by putting other elements into another crystal's structure, and relaxing or resizing it with learned potentials", "space_group": "Cmcm", "cell": {"a": 4.022, "b": 13.31, "c": 20.846}, "sites": [["Ag", "4c", 0, 0.1647, 0.25], ["Y", "4a", 0, 0, 0], ["Y", "4c", 0, 0.8353, 0.25], ["Y", "8f", 0, 0.2692, 0.0953], ["Y", "8f", 0, 0.4469, 0.6667], ["Se", "8f", 0, 0.0863, 0.6224], ["Se", "8f", 0, 0.3585, 0.5373]]}}, "values": {"formation_energy_eV_per_atom": -1.559, "energy_above_hull_meV_per_atom": 0, "cohesive_energy_eV_per_atom": 5.2, "band_gap_eV": 0.0, "states_at_fermi_level_per_eV_per_atom": 0.55, "unenhanced_sommerfeld_coefficient_mJ_per_K2_per_mol_of_atoms": 1.29, "density_g_per_cm3": 5.76, "volume_Å3_per_atom": 25.1, "magnetic_order": "none", "dimensions_of_bonding": 3, "is_polar": false, "nearest_neighbours_Å": {"Y–Se": 2.8, "Ag–Y": 3.01}, "neighbours": {"Ag": "8 Y (2 at 3.01, 4 at 3.04 and 2 at 3.57 Å)", "Y1": "6 Se (2 at 2.80 and 4 at 2.86 Å) [YSe₆ octahedron]", "Y2": "2 Se at 2.84 Å and 2 Ag at 3.01 Å", "Y3": "5 Se (2 at 2.83, 2 at 2.88 and 1 at 2.94 Å) and 1 Ag at 3.57 Å [YSe₅ square pyramid]", "Y4": "3 Se (2 at 2.86 and 1 at 2.89 Å), 2 Ag at 3.04 Å and 1 Y at 3.51 Å", "Se1": "6 Y at 2.80 to 2.86 Å", "Se2": "6 Y at 2.86 to 2.94 Å"}, "lowest_mixture_of_other_formulas": [{"formula": "Y7AgSe5", "space_group": "Cmcm", "share_of_atoms": 0.886, "formation_energy_eV_per_atom": -1.63, "structure_is_by_analogy": true}, {"formula": "Y2AgSe", "space_group": "Cmcm", "share_of_atoms": 0.091, "formation_energy_eV_per_atom": -1.191, "structure_is_from": "Alexandria"}, {"formula": "Y", "share_of_atoms": 0.023}], "energy_above_that_mixture_meV_per_atom": -6}, "notes_on_the_results": {"notes": ["Through its 2 to 6 Se, each Y shares edges with 0 to 12 Y, and corners with 6 to 10 Y (Y–Se–Y 83 to 179°). That count leaves out Ag.", "The relaxed crystal is itself among the listed phases, one built by analogy with a form of Y₆AuSe₄.", "No lower state came from starting with parallel or opposed spins."], "on_the_method": {"known_error": "On compounds with a large volume per atom in our tests, it missed measured formation enthalpies by 0.06 eV per atom and volumes by 1.7% on average. Its competing phases and elements may have used any of our builds. Put on one zero, their energies agreed within 0.13 meV per atom in nine of ten, but about one magnetic run in fifty ended in another state."}}, "run_times": {"relaxation_and_ground_state": ["The learned potential PET-MAD, first guess at the structure, which DFT may not use (22 atoms): 11 s on 4 vCPUs (Intel Xeon).", "r²SCAN+rVV10 single point, 14 runs: from 16 s (22 atoms, 160 k-points) to 2.1 min (44 atoms, 48 k-points, spin-polarised, light settings) on 16 vCPUs, summing to 9.5 min.", "r²SCAN+rVV10 relaxation (22 atoms, 80 k-points, 6 steps): 30 s on 16 vCPUs (AMD EPYC).", "r²SCAN+rVV10 single point with band energies (22 atoms, 80 k-points, bands at 112 k-points): 62 s on 16 vCPUs (Intel Xeon).", "Together these used 3.0 vCPU-hours."]}}